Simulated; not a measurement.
{"formula": "KAuF4", "space_group": "I4/mcm", "property": "electric field gradients and quadrupole couplings", "method": {"name": "r²SCAN", "program": "dft", "known_error": "These runs use's own PAW data, which differ from the ground state's."}, "notes": ["The gradients are for atoms at rest. Vzz is the tensor's principal value of largest size. A coupling is the size of eQVzz/h, for the isotope's tabulated quadrupole moment Q (Stone, IAEA, INDC(NDS)-0833, 2021).", "Spin–orbit coupling is left out, which can move the gradients at and beside Au. In our tests it moved some heavy elements' by next to nothing, and Bi's in Bi₂Se₃ by over half.", "The remaining notes are on the crystal's structure and ground state.", "In our tests on compounds of Rh, Ir, Pd, Pt or Au with oxygen or a halogen, the gap in r²SCAN was typically 30 to 50% narrower than HSE06's, which may itself be too wide.", "With spin–orbit coupling a gap in r²SCAN is usually too narrow, so it needn't be nearer the real one than the gap without."], "structure": {"cell": {"a": 5.983, "c": 11.408}, "sites": [["K", "4a", 0, 0, 0.25], ["Au", "4d", 0, 0.5, 0], ["F", "16l", 0.1631, 0.6631, 0.1187]], "relaxed_in": "r²SCAN", "starting_structure": "a measured one from the Crystallography Open Database"}, "values": {"sites": {"K": {"Vzz_1e21_V_per_m2": 0.167, "asymmetry": 0.0, "isotope": "39K", "quadrupole_coupling_size_MHz": 0.243, "highest_NQR_line_MHz": 0.122}, "Au": {"Vzz_1e21_V_per_m2": -18.3, "asymmetry": 0.09, "Vzz_axis": "at right angles to c", "isotope": "197Au", "quadrupole_coupling_size_MHz": 242, "highest_NQR_line_MHz": 121}, "F": {"Vzz_1e21_V_per_m2": 22.3, "asymmetry": 0.04}}}, "ground_state": {"method": "r²SCAN", "program": "dft", "energy_above_hull_meV_per_atom": 0, "magnetic_order": "none"}, "notes_on_the_results": {"notes": ["Among the atoms of Au, Vzz lies along 2 different directions.", "By Löwdin's projections in the DFT code, Au's d orbitals hold 8.81 electrons, and dxy + dx²−y² − (dxz + dyz)/2 − dz² is −0.91, with z along the axis of Vzz. These counts move charge from anions to cations, so they compare only between sites with like neighbours, and to about 0.03 electron. A positive imbalance makes Vzz more positive, but uneven p orbitals, which aren't counted, often outweigh it.", "The gradient at Au is less sure than the known error says. Those of linear gold(I) were 11 to 38% too small, and those of square-planar gold(III) up to 1.9 mm/s off, most of all where the measured one is near zero."]}, "run_times": {"this_property": ["r²SCAN single point with electric field gradients (12 atoms, 200 k-points): 10 s on 4 vCPUs (Intel Xeon).", "r²SCAN single point (12 atoms, 200 k-points): 10 s on 4 vCPUs (AMD EPYC).", "Together these used 80 vCPU-seconds."]}}